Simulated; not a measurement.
{"formula": "NaPrTiO4", "space_group": "P4/nmm", "property": "infrared spectrum", "method": {"name": "r²SCAN, from the harmonic vibrations at Γ and the Born charges", "program": "our DFT code", "known_error": "In our tests of r²SCAN on 200 measured infrared and Raman lines of 41 crystals, half of the frequencies were within 1.6% and nine in ten within 7%, soft ones worst, but no intensity was compared with a measurement; none of those tests used our PAW files with 4f in the core."}, "notes": ["By symmetry, the optical modes are 6A1g + B1g + 7Eg, seen in Raman spectra alone; 5A2u + 6Eu, seen in infrared spectra alone; and B2u, seen in neither.", "Only a few kinds of bond are examined in naming a mode's motion, so it may also stretch others.", "The lines are at their harmonic, transverse frequencies. Stability away from Γ wasn't calculated. Intensities are areas, averaged over directions and for a mole of the formula as it's written. A relative one has the largest as 100, and is null where symmetry forbids the line. Brackets give the direction of the field that is absorbed. Only the main shares of the kinetic energy are given.", "The remaining notes are on the crystal's structure and ground state.", "Pr is calculated as trivalent, with its 4f electrons held in the core, so their moment and levels are left out. Its PAW file is pslibrary's, regenerated with an added f projector that was set by agreement with VASP.", "Pr's filled 4f level can really lie above the anions' bands, and narrow the gap greatly.", "The gap in r²SCAN is usually too narrow, unless a real 4f level lies inside it."], "values": {"infrared_active_lines": 11, "strongest_line_cm-1": 326, "its_intensity_km_per_mol": 2568, "total_intensity_km_per_mol": 7291, "highest_polar_longitudinal_frequency_cm-1": 916, "lines": [{"frequency_cm-1": 67, "symmetry": "Eg", "relative_intensity": null, "raman_active": true, "kinetic_energy": "Pr 69%, O 15%"}, {"frequency_cm-1": 83, "symmetry": "Eu (⊥ c)", "relative_intensity": 4, "raman_active": false, "kinetic_energy": "Na 85%"}, {"frequency_cm-1": 114, "symmetry": "Eg", "relative_intensity": null, "raman_active": true, "kinetic_energy": "Na 93%"}, {"frequency_cm-1": 138, "symmetry": "Eu (⊥ c)", "relative_intensity": 18, "raman_active": false, "kinetic_energy": "O 47%, Pr 30%, Ti 19%"}, {"frequency_cm-1": 143, "symmetry": "A1g", "relative_intensity": null, "raman_active": true, "kinetic_energy": "Ti 36%, Pr 34%, O 29%"}, {"frequency_cm-1": 147, "symmetry": "Eg", "relative_intensity": null, "raman_active": true, "kinetic_energy": "O 43%, Ti 33%, Pr 21%"}, {"frequency_cm-1": 151, "symmetry": "A2u (∥ c)", "relative_intensity": 2, "raman_active": false, "kinetic_energy": "Na 54%, Pr 22%"}, {"frequency_cm-1": 180, "symmetry": "Eu (⊥ c)", "relative_intensity": 23, "raman_active": false, "kinetic_energy": "O 94%"}, {"frequency_cm-1": 220, "symmetry": "A1g", "relative_intensity": null, "raman_active": true, "kinetic_energy": "Na 83%"}, {"frequency_cm-1": 228, "symmetry": "A2u (∥ c)", "relative_intensity": 9, "raman_active": false, "kinetic_energy": "Na 31%, Ti 27%, O 27%"}, {"frequency_cm-1": 238, "symmetry": "Eg", "relative_intensity": null, "raman_active": true, "kinetic_energy": "O 99%"}, {"frequency_cm-1": 245, "symmetry": "A1g", "relative_intensity": null, "raman_active": true, "kinetic_energy": "Pr 48%, Ti 26%, Na 16%"}, {"frequency_cm-1": 248, "symmetry": "Eu (⊥ c)", "relative_intensity": 0, "raman_active": false, "kinetic_energy": "O 72%, Ti 23%"}, {"frequency_cm-1": 276, "symmetry": "Eg", "relative_intensity": null, "raman_active": true, "kinetic_energy": "O 75%, Ti 20%"}, {"frequency_cm-1": 305, "symmetry": "B1g", "relative_intensity": null, "raman_active": true, "kinetic_energy": "O 100%"}, {"frequency_cm-1": 307, "symmetry": "B2u", "relative_intensity": null, "raman_active": false, "kinetic_energy": "O 100%"}, {"frequency_cm-1": 326, "symmetry": "Eu (⊥ c)", "relative_intensity": 100, "raman_active": false, "kinetic_energy": "O 68%, Ti 30%"}, {"frequency_cm-1": 329, "symmetry": "Eg", "relative_intensity": null, "raman_active": true, "kinetic_energy": "O 71%, Ti 26%"}, {"frequency_cm-1": 428, "symmetry": "A1g", "relative_intensity": null, "raman_active": true, "kinetic_energy": "O 99%"}, {"frequency_cm-1": 460, "symmetry": "A2u (∥ c)", "relative_intensity": 30, "raman_active": false, "kinetic_energy": "O 70%"}, {"frequency_cm-1": 528, "symmetry": "A1g", "relative_intensity": null, "raman_active": true, "kinetic_energy": "O 87%"}, {"frequency_cm-1": 533, "symmetry": "A2u (∥ c)", "relative_intensity": 0, "raman_active": false, "kinetic_energy": "O 91%"}, {"frequency_cm-1": 619, "symmetry": "Eu (⊥ c)", "relative_intensity": 66, "raman_active": false, "kinetic_energy": "O 95%", "motion": "stretches Ti–O"}, {"frequency_cm-1": 619, "symmetry": "Eg", "relative_intensity": null, "raman_active": true, "kinetic_energy": "O 95%", "motion": "stretches Ti–O"}, {"frequency_cm-1": 835, "symmetry": "A2u (∥ c)", "relative_intensity": 30, "raman_active": false, "kinetic_energy": "O 77%, Ti 22%", "motion": "stretches Ti–O"}, {"frequency_cm-1": 909, "symmetry": "A1g", "relative_intensity": null, "raman_active": true, "kinetic_energy": "O 74%, Ti 26%", "motion": "stretches Ti–O"}]}, "structure": {"origin_choice": 2, "cell": {"a": 3.734, "c": 13.087}, "sites": [["Na", "2c", 0.25, 0.25, 0.0826], ["Pr", "2c", 0.25, 0.25, 0.3903], ["Ti", "2c", 0.25, 0.25, 0.7749], ["O", "2c", 0.25, 0.25, 0.5715], ["O", "2c", 0.25, 0.25, 0.9081], ["O", "4f", 0.75, 0.25, 0.262]], "relaxed_in": "r²SCAN", "starting_structure": "a calculated one from the Materials Project"}, "ground_state": {"method": "r²SCAN", "program": "our DFT code", "energy_above_hull_meV_per_atom": 0, "magnetic_order_without_4f_moments": "none"}, "notes_on_the_results": {"notes": ["The Born charges, as means over directions and each element's atoms, are 1.22 for Na, 3.61 for Pr, 4.93 for Ti and −2.44 for O. A line's dipole needn't follow from the mean Born charges, since their principal values run from −4.55 to −1.17 for O."]}, "run_times": {"this_property": ["Our DFT code, r²SCAN DFPT Γ-point phonons, permittivity and Born charges with their ground state (14 atoms, 50 k-points, 144-point k-mesh for the field's response in a reduced basis, 288-point k-mesh for the sum of the electric susceptibility): 2.6 min on 16 vCPUs (AMD EPYC)."]}}